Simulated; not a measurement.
{"series": "Dopants on 3.12% of the S sites of cubic ZnS (8.0×10²⁰ cm⁻³)", "what_changes": "the dopant", "about": "These values are gathered from the members' own records, and the series may have further members that aren't given here. A pair of members is compared in the methods that have both. The methods disagree on it if two put it in opposite orders, each by more than any stated margin, and it's otherwise too close to tell if one is within that margin. Signs are counted likewise. A percentage is null where the mean size is within the margin. Agreement between methods doesn't show that they're right.", "quantities": [{"quantity": "free electrons for each dopant, with holes negative", "methods_and_checks": ["Plane-wave PAW calculations in VASP 6.6.1 (our patched build) of ordered supercells with the undoped lattice, on r²SCAN's structures (with rVV10 in a layered host), with no spin–orbit coupling. Our own script unfolds their bands onto the host's."], "members": [{"member": "Cl", "HSE06": 1.0, "r²SCAN": 1.0, "TASK": 1.0, "LAK": 1.0}, {"member": "Br", "note": "In HSE06, r²SCAN, TASK and LAK its effect on the Fermi level is uncertain.", "HSE06": 1.0, "r²SCAN": 1.0, "TASK": 1.0, "LAK": 1.0}, {"member": "I", "note": "In TASK it mixes so much with the band that its mass is rough.", "HSE06": 1.0, "r²SCAN": 1.0, "TASK": 1.0, "LAK": 1.0}], "agreement": {"margin": 0.15, "all methods": {"on_each_member's_sign": {"agree": 3, "disagree": 0}, "on_each_pair's_order": {"agree": 0, "disagree": 0, "too_close_to_tell": 3}}, "r²SCAN against HSE06": {"on_each_member's_sign": {"agree": 3, "disagree": 0}, "on_each_pair's_order": {"agree": 0, "disagree": 0, "too_close_to_tell": 3}, "mean_difference": 0.0, "mean_absolute_difference_as_percent_of_the_mean_size": 0.0, "mean_absolute_difference_in_changes_between_members_as_percent_of_their_mean_size": null}, "TASK against HSE06": {"on_each_member's_sign": {"agree": 3, "disagree": 0}, "on_each_pair's_order": {"agree": 0, "disagree": 0, "too_close_to_tell": 3}, "mean_difference": 0.0, "mean_absolute_difference_as_percent_of_the_mean_size": 0.0, "mean_absolute_difference_in_changes_between_members_as_percent_of_their_mean_size": null}, "LAK against HSE06": {"on_each_member's_sign": {"agree": 3, "disagree": 0}, "on_each_pair's_order": {"agree": 0, "disagree": 0, "too_close_to_tell": 3}, "mean_difference": 0.0, "mean_absolute_difference_as_percent_of_the_mean_size": 0.0, "mean_absolute_difference_in_changes_between_members_as_percent_of_their_mean_size": null}}}, {"quantity": "the change in the gap between the host's band edges, at the undoped lattice, in eV", "methods_and_checks": ["Plane-wave PAW calculations in VASP 6.6.1 (our patched build) of ordered supercells with the undoped lattice, on r²SCAN's structures (with rVV10 in a layered host), with no spin–orbit coupling. Our own script unfolds their bands onto the host's. None of these functionals has the carriers' dynamical screening, which narrows a real doped crystal's gap, and only the hybrid has part of their exchange. The gap's narrowing by carriers missed our check: for Si in β-Ga₂O₃ and Zn in GaAs, HSE06 gave only about 12% of that inferred from measurements, and the meta-GGAs about 5%. For 11 isovalent dopants in tetrahedral hosts and In₂O₃, HSE06's change of gap, with the lattice free, always had the measured sign, and a median error of 0.02 eV, or 18% (15 to 34% in the meta-GGAs). It missed our check on the differences between one host's dopants. The array's shape matters. For 147 dopants in two shapes of cell, scaled to one concentration, r²SCAN's change of gap differed by a median of 0.012 eV (28% of it), and for one in ten by over 0.04 eV, or more than its own size. The edges are the host's own, at Γ and at Γ, and each is the mean of any states that the dopant splits, at one k-point of the cell. Its own states, a split-off one or another valley may lie further into the gap."], "members": [{"member": "Cl", "HSE06": -0.101, "r²SCAN": -0.03, "TASK": -0.06, "LAK": -0.035}, {"member": "Br", "note": "In HSE06, r²SCAN, TASK and LAK its effect on the Fermi level is uncertain.", "HSE06": -0.086, "r²SCAN": -0.012, "TASK": -0.055, "LAK": -0.005}, {"member": "I", "note": "In TASK it mixes so much with the band that its mass is rough.", "HSE06": -0.091, "r²SCAN": -0.012, "TASK": -0.105, "LAK": -0.001}], "agreement": {"margin": 0.01, "all methods": {"on_each_member's_sign": {"agree": 1, "disagree": 0, "too_close_to_tell": 2}, "on_each_pair's_order": {"agree": 0, "disagree": 1, "too_close_to_tell": 2}}, "r²SCAN against HSE06": {"on_each_member's_sign": {"agree": 3, "disagree": 0}, "on_each_pair's_order": {"agree": 1, "disagree": 0, "too_close_to_tell": 2}, "mean_difference": 0.0747, "mean_absolute_difference_as_percent_of_the_mean_size": 80.6, "mean_absolute_difference_in_changes_between_members_as_percent_of_their_mean_size": 53.3}, "TASK against HSE06": {"on_each_member's_sign": {"agree": 3, "disagree": 0}, "on_each_pair's_order": {"agree": 0, "disagree": 0, "too_close_to_tell": 3}, "mean_difference": 0.0193, "mean_absolute_difference_as_percent_of_the_mean_size": 30.9, "mean_absolute_difference_in_changes_between_members_as_percent_of_their_mean_size": 366.7}, "LAK against HSE06": {"on_each_member's_sign": {"agree": 1, "disagree": 0, "too_close_to_tell": 2}, "on_each_pair's_order": {"agree": 1, "disagree": 0, "too_close_to_tell": 2}, "mean_difference": 0.079, "mean_absolute_difference_as_percent_of_the_mean_size": 85.3, "mean_absolute_difference_in_changes_between_members_as_percent_of_their_mean_size": 160.0}}}, {"quantity": "the change in the gap once the lattice is free, in eV", "methods_and_checks": ["Plane-wave PAW calculations in VASP 6.6.1 (our patched build) of ordered supercells with the undoped lattice, on r²SCAN's structures (with rVV10 in a layered host), with no spin–orbit coupling. Our own script unfolds their bands onto the host's. None of these functionals has the carriers' dynamical screening, which narrows a real doped crystal's gap, and only the hybrid has part of their exchange. The gap's narrowing by carriers missed our check: for Si in β-Ga₂O₃ and Zn in GaAs, HSE06 gave only about 12% of that inferred from measurements, and the meta-GGAs about 5%. For 11 isovalent dopants in tetrahedral hosts and In₂O₃, HSE06's change of gap, with the lattice free, always had the measured sign, and a median error of 0.02 eV, or 18% (15 to 34% in the meta-GGAs). It missed our check on the differences between one host's dopants. The array's shape matters. For 147 dopants in two shapes of cell, scaled to one concentration, r²SCAN's change of gap differed by a median of 0.012 eV (28% of it), and for one in ten by over 0.04 eV, or more than its own size. The edges are the host's own, at Γ and at Γ, and each is the mean of any states that the dopant splits, at one k-point of the cell. Its own states, a split-off one or another valley may lie further into the gap. To that is added the undoped host's change of gap, in r²SCAN, under the strain that would free the doped cell."], "members": [{"member": "Cl", "HSE06": -0.158, "r²SCAN": -0.087, "TASK": -0.117, "LAK": -0.092}, {"member": "Br", "note": "In HSE06, r²SCAN, TASK and LAK its effect on the Fermi level is uncertain.", "HSE06": -0.16, "r²SCAN": -0.086, "TASK": -0.129, "LAK": -0.079}, {"member": "I", "note": "In TASK it mixes so much with the band that its mass is rough.", "HSE06": -0.189, "r²SCAN": -0.111, "TASK": -0.204, "LAK": -0.1}], "agreement": {"margin": 0.01, "all methods": {"on_each_member's_sign": {"agree": 3, "disagree": 0}, "on_each_pair's_order": {"agree": 1, "disagree": 1, "too_close_to_tell": 1}}, "r²SCAN against HSE06": {"on_each_member's_sign": {"agree": 3, "disagree": 0}, "on_each_pair's_order": {"agree": 2, "disagree": 0, "too_close_to_tell": 1}, "mean_difference": 0.0743, "mean_absolute_difference_as_percent_of_the_mean_size": 44.0, "mean_absolute_difference_in_changes_between_members_as_percent_of_their_mean_size": 22.6}, "TASK against HSE06": {"on_each_member's_sign": {"agree": 3, "disagree": 0}, "on_each_pair's_order": {"agree": 2, "disagree": 0, "too_close_to_tell": 1}, "mean_difference": 0.019, "mean_absolute_difference_as_percent_of_the_mean_size": 17.2, "mean_absolute_difference_in_changes_between_members_as_percent_of_their_mean_size": 180.6}, "LAK against HSE06": {"on_each_member's_sign": {"agree": 3, "disagree": 0}, "on_each_pair's_order": {"agree": 1, "disagree": 0, "too_close_to_tell": 2}, "mean_difference": 0.0787, "mean_absolute_difference_as_percent_of_the_mean_size": 46.5, "mean_absolute_difference_in_changes_between_members_as_percent_of_their_mean_size": 74.2}}}, {"quantity": "the Fermi level's depth into the conduction band, in eV", "methods_and_checks": ["Plane-wave PAW calculations in VASP 6.6.1 (our patched build) of ordered supercells with the undoped lattice, on r²SCAN's structures (with rVV10 in a layered host), with no spin–orbit coupling. Our own script unfolds their bands onto the host's. The rise of the absorption edge, or of the Fermi level over the valence edge, missed our check: for 10 donors in oxides and GaN, HSE06's was always above the measured one, by a median of 0.24 eV, or 82%, and the meta-GGAs' by 0.23 to 0.29 eV. It had the right order in 39 of the 41 pairs of one lab's samples that differ by over 0.05 eV. Between two shapes of cell, for 120 donors and acceptors in r²SCAN, the dopant's effect on the Fermi level differed by a median of 0.006 eV (2% of its depth), and for one in ten by over 0.04 eV (9%). Its effect on the mass differed by under 4% of the mass for nine in ten."], "members": [{"member": "Cl", "HSE06": 1.033, "r²SCAN": 0.989, "TASK": 0.84, "LAK": 0.893}, {"member": "Br", "note": "In HSE06, r²SCAN, TASK and LAK its effect on the Fermi level is uncertain.", "HSE06": 1.046, "r²SCAN": 1.002, "TASK": 0.851, "LAK": 0.91}, {"member": "I", "note": "In TASK it mixes so much with the band that its mass is rough.", "HSE06": 1.029, "r²SCAN": 0.983, "TASK": 0.814, "LAK": 0.89}], "agreement": {"margin": 0.03, "all methods": {"on_each_member's_sign": {"agree": 3, "disagree": 0}, "on_each_pair's_order": {"agree": 0, "disagree": 0, "too_close_to_tell": 3}}, "r²SCAN against HSE06": {"on_each_member's_sign": {"agree": 3, "disagree": 0}, "on_each_pair's_order": {"agree": 0, "disagree": 0, "too_close_to_tell": 3}, "mean_difference": -0.0447, "mean_absolute_difference_as_percent_of_the_mean_size": 4.3, "mean_absolute_difference_in_changes_between_members_as_percent_of_their_mean_size": null}, "TASK against HSE06": {"on_each_member's_sign": {"agree": 3, "disagree": 0}, "on_each_pair's_order": {"agree": 0, "disagree": 0, "too_close_to_tell": 3}, "mean_difference": -0.201, "mean_absolute_difference_as_percent_of_the_mean_size": 19.4, "mean_absolute_difference_in_changes_between_members_as_percent_of_their_mean_size": null}, "LAK against HSE06": {"on_each_member's_sign": {"agree": 3, "disagree": 0}, "on_each_pair's_order": {"agree": 0, "disagree": 0, "too_close_to_tell": 3}, "mean_difference": -0.138, "mean_absolute_difference_as_percent_of_the_mean_size": 13.4, "mean_absolute_difference_in_changes_between_members_as_percent_of_their_mean_size": null}}}, {"quantity": "the electrons' optical mass, in free electron masses", "methods_and_checks": ["Plane-wave PAW calculations in VASP 6.6.1 (our patched build) of ordered supercells with the undoped lattice, on r²SCAN's structures (with rVV10 in a layered host), with no spin–orbit coupling. Our own script unfolds their bands onto the host's. The masses missed our check against measured plasma energies: for 10 pairs of host and dopant, HSE06's median error was 32%, and the meta-GGAs' 19 to 34%. In HSE06, Mo in In₂O₃ got no mass, and counts as a miss. P in Ge was within 1%, Sn in In₂O₃ about 10% too light, C in GaAs 45% too heavy, and Nb in SrTiO₃ 65% too light. Two labs' masses for Al in ZnO themselves differ by a factor of 1.8. Between two shapes of cell, for 120 donors and acceptors in r²SCAN, the dopant's effect on the Fermi level differed by a median of 0.006 eV (2% of its depth), and for one in ten by over 0.04 eV (9%). Its effect on the mass differed by under 4% of the mass for nine in ten."], "members": [{"member": "Cl", "HSE06": 0.43, "r²SCAN": 0.467, "TASK": 0.5, "LAK": 0.485}, {"member": "Br", "note": "In HSE06, r²SCAN, TASK and LAK its effect on the Fermi level is uncertain.", "HSE06": 0.421, "r²SCAN": 0.457, "TASK": 0.484, "LAK": 0.467}, {"member": "I", "note": "In TASK it mixes so much with the band that its mass is rough.", "HSE06": 0.416, "r²SCAN": 0.453, "TASK": 0.463, "LAK": 0.462}], "agreement": {"margin": 0.03, "all methods": {"on_each_member's_sign": {"agree": 3, "disagree": 0}, "on_each_pair's_order": {"agree": 0, "disagree": 0, "too_close_to_tell": 3}}, "r²SCAN against HSE06": {"on_each_member's_sign": {"agree": 3, "disagree": 0}, "on_each_pair's_order": {"agree": 0, "disagree": 0, "too_close_to_tell": 3}, "mean_difference": 0.0367, "mean_absolute_difference_as_percent_of_the_mean_size": 8.7, "mean_absolute_difference_in_changes_between_members_as_percent_of_their_mean_size": null}, "TASK against HSE06": {"on_each_member's_sign": {"agree": 3, "disagree": 0}, "on_each_pair's_order": {"agree": 0, "disagree": 0, "too_close_to_tell": 3}, "mean_difference": 0.06, "mean_absolute_difference_as_percent_of_the_mean_size": 14.2, "mean_absolute_difference_in_changes_between_members_as_percent_of_their_mean_size": null}, "LAK against HSE06": {"on_each_member's_sign": {"agree": 3, "disagree": 0}, "on_each_pair's_order": {"agree": 0, "disagree": 0, "too_close_to_tell": 3}, "mean_difference": 0.049, "mean_absolute_difference_as_percent_of_the_mean_size": 11.6, "mean_absolute_difference_in_changes_between_members_as_percent_of_their_mean_size": null}}}, {"quantity": "the electrons' optical mass over that of the undoped host's rigid bands with as many, less one, in %", "methods_and_checks": ["Plane-wave PAW calculations in VASP 6.6.1 (our patched build) of ordered supercells with the undoped lattice, on r²SCAN's structures (with rVV10 in a layered host), with no spin–orbit coupling. Our own script unfolds their bands onto the host's. Between two shapes of cell, for 120 donors and acceptors in r²SCAN, the dopant's effect on the Fermi level differed by a median of 0.006 eV (2% of its depth), and for one in ten by over 0.04 eV (9%). Its effect on the mass differed by under 4% of the mass for nine in ten."], "members": [{"member": "Cl", "HSE06": 1.0, "r²SCAN": 3.0, "TASK": 3.0, "LAK": 5.0}, {"member": "Br", "note": "In HSE06, r²SCAN, TASK and LAK its effect on the Fermi level is uncertain.", "HSE06": -1.0, "r²SCAN": 1.0, "TASK": -1.0, "LAK": 1.0}, {"member": "I", "note": "In TASK it mixes so much with the band that its mass is rough.", "HSE06": -2.0, "r²SCAN": 0.0, "TASK": -5.0, "LAK": 0.0}], "agreement": {"margin": 8.0, "all methods": {"on_each_member's_sign": {"agree": 0, "disagree": 0, "too_close_to_tell": 3}, "on_each_pair's_order": {"agree": 0, "disagree": 0, "too_close_to_tell": 3}}, "r²SCAN against HSE06": {"on_each_member's_sign": {"agree": 0, "disagree": 0, "too_close_to_tell": 3}, "on_each_pair's_order": {"agree": 0, "disagree": 0, "too_close_to_tell": 3}, "mean_difference": 2.0, "mean_absolute_difference_as_percent_of_the_mean_size": null, "mean_absolute_difference_in_changes_between_members_as_percent_of_their_mean_size": null}, "TASK against HSE06": {"on_each_member's_sign": {"agree": 0, "disagree": 0, "too_close_to_tell": 3}, "on_each_pair's_order": {"agree": 0, "disagree": 0, "too_close_to_tell": 3}, "mean_difference": -0.333, "mean_absolute_difference_as_percent_of_the_mean_size": null, "mean_absolute_difference_in_changes_between_members_as_percent_of_their_mean_size": null}, "LAK against HSE06": {"on_each_member's_sign": {"agree": 0, "disagree": 0, "too_close_to_tell": 3}, "on_each_pair's_order": {"agree": 0, "disagree": 0, "too_close_to_tell": 3}, "mean_difference": 2.67, "mean_absolute_difference_as_percent_of_the_mean_size": null, "mean_absolute_difference_in_changes_between_members_as_percent_of_their_mean_size": null}}}, {"quantity": "the rise of the vertical absorption edge with electrons, at the undoped lattice, in eV", "methods_and_checks": ["Plane-wave PAW calculations in VASP 6.6.1 (our patched build) of ordered supercells with the undoped lattice, on r²SCAN's structures (with rVV10 in a layered host), with no spin–orbit coupling. Our own script unfolds their bands onto the host's. None of these functionals has the carriers' dynamical screening, which narrows a real doped crystal's gap, and only the hybrid has part of their exchange. The rise of the absorption edge, or of the Fermi level over the valence edge, missed our check: for 10 donors in oxides and GaN, HSE06's was always above the measured one, by a median of 0.24 eV, or 82%, and the meta-GGAs' by 0.23 to 0.29 eV. It had the right order in 39 of the 41 pairs of one lab's samples that differ by over 0.05 eV."], "members": [{"member": "Cl", "HSE06": 1.03, "r²SCAN": 1.056, "TASK": 0.877, "LAK": 0.951}, {"member": "Br", "note": "In HSE06, r²SCAN, TASK and LAK its effect on the Fermi level is uncertain.", "HSE06": 1.058, "r²SCAN": 1.087, "TASK": 0.892, "LAK": 0.998}, {"member": "I", "note": "In TASK it mixes so much with the band that its mass is rough.", "HSE06": 1.037, "r²SCAN": 1.068, "TASK": 0.805, "LAK": 0.982}], "agreement": {"margin": 0.03, "all methods": {"on_each_member's_sign": {"agree": 3, "disagree": 0}, "on_each_pair's_order": {"agree": 0, "disagree": 1, "too_close_to_tell": 2}}, "r²SCAN against HSE06": {"on_each_member's_sign": {"agree": 3, "disagree": 0}, "on_each_pair's_order": {"agree": 0, "disagree": 0, "too_close_to_tell": 3}, "mean_difference": 0.0287, "mean_absolute_difference_as_percent_of_the_mean_size": 2.8, "mean_absolute_difference_in_changes_between_members_as_percent_of_their_mean_size": null}, "TASK against HSE06": {"on_each_member's_sign": {"agree": 3, "disagree": 0}, "on_each_pair's_order": {"agree": 0, "disagree": 0, "too_close_to_tell": 3}, "mean_difference": -0.184, "mean_absolute_difference_as_percent_of_the_mean_size": 17.6, "mean_absolute_difference_in_changes_between_members_as_percent_of_their_mean_size": null}, "LAK against HSE06": {"on_each_member's_sign": {"agree": 3, "disagree": 0}, "on_each_pair's_order": {"agree": 0, "disagree": 0, "too_close_to_tell": 3}, "mean_difference": -0.0647, "mean_absolute_difference_as_percent_of_the_mean_size": 6.2, "mean_absolute_difference_in_changes_between_members_as_percent_of_their_mean_size": null}}}, {"quantity": "the lattice's mean linear strain over the dopants' density, in Å³", "methods_and_checks": ["r²SCAN in VASP 6.6.1 (our patched build): the stress of an ordered supercell, relaxed at the undoped lattice, over the host's stiffness. Against measured lattices, for 17 dopants in Si, Ge, diamond, GaAs, GaSb and two oxides, the median error in the strain over the dopants' density was 0.25 Å³, or 9%, with every sign right, which passed our check. In those oxides, Nb's in SrTiO₃ was 1% too large, and Sn's in In₂O₃ 37% too small. It has no layered host. "], "members": [{"member": "Cl", "r²SCAN": 5.14}, {"member": "Br", "note": "In HSE06, r²SCAN, TASK and LAK its effect on the Fermi level is uncertain.", "r²SCAN": 6.66}, {"member": "I", "note": "In TASK it mixes so much with the band that its mass is rough.", "r²SCAN": 8.87}]}, {"quantity": "the scattering potential for electrons, in eV Å³", "methods_and_checks": ["Plane-wave PAW calculations in VASP 6.6.1 (our patched build) of ordered supercells with the undoped lattice, on r²SCAN's structures (with rVV10 in a layered host), with no spin–orbit coupling. Our own script unfolds their bands onto the host's. The array folds host states near the conduction edge onto each other, and the dopant's self-consistent potential mixes them. The scattering potential is the root-mean-square matrix element between those that first become nearly level, about 1.17 eV from the edge and 0.58 Å⁻¹ apart, times the cell's volume. Where a second band is nearly level at the same wavevector, the mean includes the element with it too, which may be zero by symmetry. In the Born approximation the rate of scattering between them goes as its square. It isn't a mobility, and says nothing of scattering between other states. It's left out where the dopant mixes them strongly with further levels. It hasn't been checked against measurements."], "members": [{"member": "Cl", "HSE06": 47.0, "r²SCAN": 39.0, "TASK": 36.0, "LAK": 54.0}, {"member": "Br", "note": "In HSE06, r²SCAN, TASK and LAK its effect on the Fermi level is uncertain.", "HSE06": 33.0, "r²SCAN": 28.0, "TASK": 44.0, "LAK": 30.0}, {"member": "I", "note": "In TASK it mixes so much with the band that its mass is rough.", "HSE06": 90.0, "r²SCAN": 78.0, "TASK": 110.0, "LAK": 72.0}], "agreement": {"margin": 10.0, "all methods": {"on_each_member's_sign": {"agree": 3, "disagree": 0}, "on_each_pair's_order": {"agree": 2, "disagree": 0, "too_close_to_tell": 1}}, "r²SCAN against HSE06": {"on_each_member's_sign": {"agree": 3, "disagree": 0}, "on_each_pair's_order": {"agree": 3, "disagree": 0}, "mean_difference": -8.33, "mean_absolute_difference_as_percent_of_the_mean_size": 14.7, "mean_absolute_difference_in_changes_between_members_as_percent_of_their_mean_size": 12.3}, "TASK against HSE06": {"on_each_member's_sign": {"agree": 3, "disagree": 0}, "on_each_pair's_order": {"agree": 2, "disagree": 0, "too_close_to_tell": 1}, "mean_difference": 6.67, "mean_absolute_difference_as_percent_of_the_mean_size": 24.7, "mean_absolute_difference_in_changes_between_members_as_percent_of_their_mean_size": 54.4}, "LAK against HSE06": {"on_each_member's_sign": {"agree": 3, "disagree": 0}, "on_each_pair's_order": {"agree": 3, "disagree": 0}, "mean_difference": -4.67, "mean_absolute_difference_as_percent_of_the_mean_size": 16.5, "mean_absolute_difference_in_changes_between_members_as_percent_of_their_mean_size": 43.9}}}]}